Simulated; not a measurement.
{"formula": "AgMnSe2", "space_group": "P-3m1", "property": "plasma frequency and Fermi velocity", "method": {"name": "r²SCAN", "program": "The DFT code and BoltzTraP2 26.3.1", "known_error": "In our tests on 28 metals, its plasma frequencies missed the measured ones by 13% in the median and were mostly too high, most of all in the magnets Fe and FeSn, at 1.7 and 2.6 times the measured."}, "notes": ["BoltzTraP2 interpolated the bands from 294 irreducible k-points. The sums over the Fermi surface are at 300 K, without spin–orbit coupling. The plasma frequency is Drude's, unscreened. All electrons are taken to have one mean free path λ, which isn't calculated. Correlations that make electrons heavier are left out.", "These are the figures of the magnetic order that is given, and can change much with that order.", "The remaining notes are on the crystal's structure and ground state.", "Without a U, r²SCAN can turn an insulating sulfide or selenide with moments into a metal, as r²SCAN did GaV₄S₈ in our tests, though most such metals had no gap in HSE06 either.", "r²SCAN can give a metal moments that are too large, or that the real one lacks, and can choose the wrong order."], "caution": "The crystal's structure or ground state is in some doubt; see the notes after the results.", "structure": {"cell": {"a": 3.82, "c": 6.427}, "sites": [["Ag", "1a", 0, 0, 0], ["Mn", "1b", 0, 0, 0.5], ["Se", "2d", "1/3", "2/3", 0.2766]], "relaxed_in": "r²SCAN", "starting_structure": "a calculated one from the Alexandria database"}, "values": {"plasma_frequency_eV": 2.87, "rms_fermi_velocity_1e5_m_per_s": 4.29, "resistivity_times_mean_free_path_1e-16_ohm_m2": 29.5, "lowest_plasma_frequency_eV": 2.48, "highest_plasma_frequency_eV": 3.53, "resistivity_times_mean_free_path_along_best_axis_1e-16_ohm_m2": 19.7, "resistivity_times_mean_free_path_along_worst_axis_1e-16_ohm_m2": 39.2, "spin_polarisation_of_current_percent": 100}, "ground_state": {"method": "r²SCAN", "program": "dft", "energy_above_hull_meV_per_atom": 26, "magnetic_order": "ferromagnetic"}, "notes_on_the_results": {"notes": ["The plasma frequency is 2.48 eV in the ab plane and 3.53 along c, with a root mean square of 2.87.", "The resistivity times λ is 39.2 × 10⁻¹⁶ Ω m² in the ab plane and 19.7 along c, with a harmonic mean of 29.5.", "The mean plasma frequency is 2.87 eV for the majority spin and 0.00 eV for the minority spin, which add in squares. In these sums the two spins have 0.35 and 0.00 states per eV and atom. With one relaxation time, the current's spin polarisation is 100%, in favour of the majority spin.", "The remaining notes are on the crystal's structure and ground state.", "The Mn ions lie on a symmetry axis and, by a rough count from the net moment, may have their d level partly filled, and no run started from a Jahn–Teller distortion that alternates from ion to ion. So r²SCAN could have missed a gap that needs such a distortion, or an order of the orbitals or charges."]}, "run_times": {"this_property": ["r²SCAN single point with band energies, 3 runs (4 atoms, 3,179 k-points, spin-polarised): from 17 s (bands at 294 k-points) to 22 s (bands at 320 k-points) on 16 vCPUs (Intel Xeon), summing to 59 s.", "BoltzTraP2, band interpolation and Boltzmann transport, 2 runs (4 atoms, 6 bands): 5 s (294 irreducible k-points) and 6 s (119 irreducible k-points) on 4 vCPUs (AMD EPYC).", "Together these used 16 vCPU-minutes."]}}